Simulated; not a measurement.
{"formula": "CePt5Sb", "space_group": "P-1", "property": "altermagnetism and spin splitting", "method": {"name": "r²SCAN", "program": "dft", "known_error": "Its classing of a given order agreed with a second analysis for all 137 antiferromagnets in our tests, so it is as sure as the calculated order and structure."}, "notes": ["The values leave out spin–orbit coupling.", "The remaining notes are on the crystal's structure and ground state.", "r²SCAN leaves the 4f electron of trivalent Ce at the Fermi level, which can make an insulator a metal. A partly filled 4f shell has several states in r²SCAN, and a calculation can end in one that is up to 0.1 eV per atom above the lowest.", "r²SCAN can give a metal moments that are too large, or that the real one lacks, and can choose the wrong order."], "caution": "The crystal's structure or ground state is in some doubt; see the notes after the results.", "values": {"is_altermagnet": false, "largest_spin_moment_within_a_sphere_μB": 0.84}, "structure": {"cell": {"a": 5.363, "b": 5.371, "c": 10.805, "alpha": 103.39, "beta": 90.86, "gamma": 119.68}, "sites": [["Ce", "1a", 0, 0, 0], ["Ce", "1f", 0.5, 0, 0.5], ["Pt", "2i", 0.0184, 0.1391, 0.721], ["Pt", "2i", 0.125, 0.6949, 0.7238], ["Pt", "2i", 0.1588, 0.3309, 0.498], ["Pt", "2i", 0.33, 0.6175, 0.9404], ["Pt", "2i", 0.4256, 0.4116, 0.2834], ["Sb", "2i", 0.3955, 0.7947, 0.1833]], "relaxed_in": "r²SCAN", "starting_structure": "a measured one from the Crystallography Open Database"}, "ground_state": {"method": "r²SCAN", "program": "dft", "energy_above_hull_meV_per_atom": 0, "magnetic_order": "antiferromagnetic", "kind_of_order_is_decided_in_this_method": false}, "notes_on_the_results": {"notes": ["In the calculated order, spins are opposed in half of the Ce1–Ce1 pairs at 5.37 Å and in half of the Ce2–Ce2 pairs at 5.37 Å. An element's sites are numbered as they come in the structure. The real crystal's pattern can be another.", "It isn't an altermagnet, since a translation takes one spin's atoms to the other's, which makes the two spins' bands the same at every k-point. None of the orders that were searched is one.", "The remaining notes are on the crystal's structure and ground state.", "The crystal's relaxation began in space group R-3 with 14 atoms in the primitive cell, and didn't keep that symmetry.", "The magnetic order is undecided, since the lowest states are too close to rank with confidence."]}}